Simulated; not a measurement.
{"formula": "LiAg5Cl8", "space_group": "I-4", "property": "optical response and colour of a metal", "method": {"name": "r²SCAN", "program": "dft", "known_error": "In our tests on 21 metals, its reflectance near 633 nm missed the measured one by 4 percentage points in the median, but by 19 to 28 in copper, TiN and AuAl₂, and in an earlier test by 38 in VN."}, "notes": ["The spectrum is that of independent particles, without local fields or spin–orbit coupling. The free electrons' damping isn't calculated, but taken as 0.1 eV. The transitions between bands are smeared by 0.1 eV, and their lifetimes, which would smooth peaks and dips, are left out.", "A reflectance is a flat surface's at normal incidence, and the colour is that of its mirror reflection in daylight. They and ε are means over polarisations. The film is free-standing and has that mean ε, and the sunlight is AM1.5G. The sphere is far smaller than the wavelength, and a value for a range is a mean over photon energy. The dip is the lowest clear local minimum from 390 to 750 nm, and its place is only rough.", "r²SCAN puts the filled d bands of Ag too high, so any transitions from them begin too low, in a true metal by some tenths of an eV.", "The lowest plasmon is taken as the first energy at which ε₁ rises through zero with an ε₂ under 2, or under 5 if that zero is sharp. The strongest peak of energy loss can lie far higher."], "caution": "The crystal's structure or ground state is in some doubt; see the notes after the results.", "structure": {"cell": {"a": 8.798, "c": 7.996}, "sites": [["Li", "2a", 0, 0, 0], ["Ag", "2c", 0, 0.5, 0.25], ["Ag", "8g", 0.2219, 0.25, 0.6298], ["Cl", "8g", 0.0393, 0.2274, 0.3633], ["Cl", "8g", 0.0365, 0.2581, 0.8979]], "relaxed_in": "r²SCAN", "starting_structure": "a calculated one from the Alexandria database"}, "values": {"unscreened_plasma_energy_of_free_electrons_eV": 1.8, "least_unscreened_plasma_energy_over_polarisations_eV": 1.15, "polarisation_of_plasmon_and_onset": "across c", "lowest_plasmon_eV": 1.65, "interband_onset_eV": null, "width_of_clear_window_above_plasmon_eV": 3.18, "reflectance_percent": {"450 nm": 5, "550 nm": 7, "633 nm": 5, "650 nm": 5}, "permittivity_at_633_nm": {"ε1": 1.6, "ε2": 1.1}, "dip_in_reflectance": {"wavelength_nm": 490, "reflectance_percent": 4}, "interband_ε2": {"0.5 eV": 7.9, "0.75 eV": 5.5, "1 eV": 4.2, "1.25 eV": 2.4, "1.5 eV": 1.6, "2 eV": 1.0, "3 eV": 0.22, "5 eV": 1.4}, "colour_CIELAB": {"L*": 28, "a*": -2, "b*": 2, "C*": 3}, "sunlight_absorbed_by_an_opaque_piece_percent": 78, "daylight_through_a_10_nm_film_percent": 89, "width_of_hyperbolic_range_eV": 0.0, "absorption_of_a_small_sphere_in_water_um2_per_um3": {"400 to 700 nm": 5.5, "700 to 1350 nm": 21}, "mean_interband_ε2_from_800_to_2500_nm": 4.0}, "ground_state": {"method": "r²SCAN", "program": "dft", "energy_above_hull_meV_per_atom": 27, "magnetic_order": "none"}, "notes_on_the_results": {"notes": ["The free electrons' plasma energy is 1.80 eV (2.1 across c and 1.1 along c). The plasmon is given for light polarised across c, where the crystal conducts best. With the transitions between bands, the lowest plasmon lies at 1.65 eV, where that polarisation's ε₁ rises through zero and ε₂, with the free electrons' part, is 0.83. By axis, the lowest plasmons are: 1.65 eV across c and none under 8 eV (a zero at 0.68 eV is too damped) along c.", "Up to 8 eV, the mean ε₂ of the transitions between bands has a local peak of 0.49 at 3.4 eV. For light polarised across c, the ε₂ of the transitions between bands is already over 1 at 0.3 eV, the lowest energy that is looked at, so no onset is given. But it falls under 1 higher up. Counting only energies below 5 eV, it stays there longest from 1.56 eV, and that stretch ends at 4.83 eV. It stays under 1 from the plasmon up to 4.83 eV, which is a clear window of 3.18 eV.", "At 633 nm, depending on the polarisation, it reflects 3% across c and 10% along c, a contrast of 7 points.", "Between 0.5 and 5 eV, a small sphere of it in water absorbs with its most prominent peak at 1.17 eV, where its cross-section for each volume is 32 μm² per μm³ and ε is −2.9 + 2.8i for the polarisation that absorbs most. The sphere's plasmon needs ε₁ near −3.5 and a small ε₂.", "From 0.69 eV to 1.64 eV, ε₁ is negative for one polarisation and positive for another. But to count as hyperbolic it has to be larger in size than ε₂ in both, and no such range is 0.05 eV wide. Within that stretch it comes nearest at 1.24 eV, where ε is −2.2 + 2.6i across c and 2.0 + 2.4i along c.", "The remaining notes are on the crystal's structure and ground state.", "The ground state's Fermi level lies about 0.4 eV below a gap of about 2.5 eV, with 2 holes between them for every 14 atoms.", "By the formula's charges, there are holes on its Ag or its anions, which r²SCAN may spread too far. So the real crystal may have moments or a gap, as most other salts with such holes do in our calculations."]}, "run_times": {"this_property": ["r²SCAN single point with independent-particle optics (14 atoms, 192 k-points, 166 bands, k·p interpolation between the k-points): 3.6 min on 4 vCPUs (Intel Xeon)."]}}